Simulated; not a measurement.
{"formula": "As2SeS2", "space_group": "P2_1/c", "property": "self-trapping of a carrier as a small polaron", "of": {"carrier": "hole"}, "method": {"name": "r²SCAN+rVV10 supercell at one k-point, searched from several distortions in PBEsol, with the carrier's self-interaction avoided by taking its energy from an orbital of the distorted, neutral cell and its forces from a run with a twentieth of it", "program": "VASP 6.6.1, with our DFT code for the permittivities", "known_error": "In 34 cases in oxides and halides, of which only three were free holes, it agreed with measurement on whether a carrier traps itself."}, "notes": ["A starting distortion around a single atom was calculated for S, Se and As.", "Only a few of the crystal's bonds and sites were distorted, so a trap elsewhere isn't ruled out.", "The remaining notes are on the crystal's structure and ground state.", "The gap in r²SCAN+rVV10 is typically 20 to 30% too narrow, by our tests."], "caution": "The crystal's structure or ground state is in some doubt; see the notes after the results.", "values": {"trapping_energy_eV": 0.0}, "structure": {"cell": {"a": 4.483, "b": 9.459, "c": 11.922, "beta": 107.48}, "sites": [["As", "4e", 0.053, 0.1288, 0.2786], ["As", "4e", 0.288, 0.673, 0.9832], ["Se", "4e", 0.1803, 0.0825, 0.6633], ["S", "4e", 0.0603, 0.7044, 0.5987], ["S", "4e", 0.3688, 0.6313, 0.3831]], "relaxed_in": "r²SCAN+rVV10", "starting_structure": "a calculated one from the Materials Project"}, "ground_state": {"method": "r²SCAN+rVV10", "program": "our DFT code", "energy_above_hull_meV_per_atom": 20, "magnetic_order": "none"}, "notes_on_the_results": {"notes": ["The supercell has 60 atoms, and its images lie 9.5 Å apart. In that cell, at one mean-value k-point, away from Γ, VASP relaxed seven starting distortions with PBEsol, in which none bound the hole, and then the likeliest of them with r²SCAN+rVV10. In r²SCAN+rVV10, at that k-point, the undistorted cell's highest filled orbital is 53% on S, 24% on Se and 23% on As, counting only what lies within spheres about the atoms.", "No self-trapped hole was found. From the likeliest starting structure it spread too far to count as localised in both functionals, even when the forces that it exerts on the atoms were artificially increased. So the trapping energy is given as 0. A large polaron, wider than the cell, isn't ruled out.", "The remaining notes are on the crystal's structure and ground state.", "The crystal's relaxation moved far from the starting structure.", "The crystal lies 20 meV per atom above another structure of this formula, one from our own calculations in space group P2_1/c too but with its atoms arranged differently."]}, "run_times": {"this_property": ["Our DFT code, r²SCAN single point (20 atoms, 20 k-points): 13 s on 4 vCPUs (AMD EPYC).", "Our DFT code, r²SCAN single point (20 atoms, 84 k-points): 14 s on 16 vCPUs (AMD EPYC).", "Our DFT code, r²SCAN single point with band energies, 2 runs (20 atoms, 20 k-points): 9 s (bands at 19 k-points) and 15 s (bands at 63 k-points) on 16 vCPUs (AMD EPYC).", "Our DFT code, r²SCAN DFPT Γ-point phonons, permittivity and Born charges with their ground state (20 atoms, 48 k-points, further k-points of its own for the field's response): 2.5 min on 16 vCPUs (AMD EPYC).", "pydefect, finite-size charge corrections: 5 s on 4 vCPUs (AMD EPYC)."]}}